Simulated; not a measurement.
{"formula": "In3AlAs4", "space_group": "P-43m", "property": "a dopant's or impurity's charge states, levels and formation energy", "of": {"defect": "Zr on In's site"}, "series": ["Guests on In's site in In3AlAs4 (P-43m)", "Zr on In's site in different crystals"], "results": {"r²SCAN+rVV10": {"method": {"name": "r²SCAN+rVV10 supercell at one k-point, searched from several starting structures in PBEsol, corrected for its size, and set against HSE06's band edges, with the energies of the states that are stable or nearly so from a larger supercell of 96 atoms at four k-points", "program": "VASP 6.6.1 for the supercells and the alignment of the band edges, and our DFT code for the host's permittivities, gap in HSE06 and competing phases, with our own scripts for the search, the relaxations and the size correction", "known_error": "As it's run here, against 33 measured levels of 4d and 5d metals on a site (21 in Si or Ge), this method was 0.18 eV off on average, or 14% of the gap (35% at worst), and mostly too high, where guessing mid-gap is 26% off. Any that it didn't find in the gap (5) count as at its edge. That passed our mark. As it's run here, 16 levels of single donors were 0.12 eV from measured ones on average, or 39% of their mean depth. It gave no value for 4 more, which may be the harder ones. The tests of the method as it's run here weren't blind: the calculation, and our rules for which values count, were refined after results on those cases had been seen, though nothing was fitted to them. With earlier builds and no larger supercell, a blind test missed our pass mark on 20 donors, whose depths were 0.15 eV from measured ones on average (75% of the mean depth). Formation energies were checked only for 8 interstitial 3d metals in Si, and were 0.43 eV (16%) from measured ones on average, and mostly too low.", "formation_energies": "They are VASP's, all lowered by 0.01 eV, which is our DFT code's difference from it on single points at a charge of +1, each with its own elements. That is because VASP's PAW files here are lighter."}, "values": {"host_band_gap_in_HSE06_eV": 1.04, "stable_charges": [1, 0], "transition_levels": [{"charges": "+1/0", "rests_on": "a hydrogen-like model with r²SCAN's band mass", "above_valence_band_eV": 1.03, "below_conduction_band_eV": 0.0, "kind": "shallow donor"}], "formation_energy_with_fermi_level_at_valence_band_top_eV": {"+1": 1.09, "0": 2.12}, "formation_energy_with_fermi_level_in_mid_gap_eV": 1.61, "growth_for_these_energies": {"favours_the_defect": "most", "chemical_potentials_from_elements_at_0_K_eV": {"Zr": -2.0, "In": 0.0}, "in_equilibrium_with": ["the phases into which the crystal would decompose, in its place", "solid InAs from the Materials Project", "solid ZrAs from the Materials Project"]}}, "bader_charges": {"method": "Bader's partition of r²SCAN+rVV10's density in our DFT code, on VASP's structures and spins, in units of e. They are usually much smaller than formal charges.", "by_the_cell's_charge": {"+1": {"guest": 1.81, "atom_that_it_replaces": 0.84, "nearest_neighbours": [{"element": "As", "count": 4, "mean_charge": -1.31, "in_the_perfect_crystal": -1.15}]}}}, "second_code": {"method": "Our DFT code repeated the stable states in r²SCAN+rVV10 as single points on VASP's structures and spins, with its own PAW files and its own energies of the elements. It then searched each for a lower electronic state, with the spin free and the atoms held. The structures, the band edges, any change in a larger supercell and any hydrogen-like estimate are taken from the first calculation, so those aren't checked.", "formation_energy_from_the_elements_in_mid_gap": {"VASP_eV": -0.38, "dft_eV": -0.38, "difference_as_percent": -2.4}, "search_by_charge": {"+1": "It found no state more than 0.05 eV lower."}}}, "HSE06": {"method": {"name": "HSE06 supercell at one k-point, with the atoms relaxed from where r²SCAN+rVV10 left them after a search in PBEsol, and corrected for its size, with r²SCAN+rVV10's changes of energy in a larger supercell of 96 atoms at four k-points", "program": "Our DFT code, after the semilocal runs in VASP 6.6.1, with our own scripts for the search, the relaxations and the size correction", "known_error": "As it's run here, against 33 measured levels of 4d and 5d metals on a site (21 in Si or Ge), this method was 0.12 eV off on average, or 10% of the gap (32% at worst), and mostly too high, where guessing mid-gap is 26% off. Any that it didn't find in the gap (6) count as at its edge. That passed our mark. As it's run here, 19 levels of single donors were 0.10 eV from measured ones on average, or 32% of their mean depth. It gave no value for 1 more, which may be the harder ones. The tests of the method as it's run here weren't blind: the calculation, and our rules for which values count, were refined after results on those cases had been seen, though nothing was fitted to them. With an earlier build of VASP, no larger supercell and the atoms held, a blind test missed our pass mark on 20 donors, whose depths were 0.13 eV from measured ones on average (59% of the mean depth)."}, "values": {"host_band_gap_eV": 1.04, "stable_charges": [1, 0], "transition_levels": [{"charges": "+1/0", "rests_on": "a hydrogen-like model with r²SCAN's band mass", "above_valence_band_eV": 1.04, "below_conduction_band_eV": 0.0, "kind": "shallow donor"}]}}, "DD-RSH-CAM": {"method": {"name": "DD-RSH-CAM supercell at one k-point, with the atoms relaxed from where r²SCAN+rVV10 left them after a search in PBEsol, and corrected for its size, with r²SCAN+rVV10's changes of energy in a larger supercell of 96 atoms at four k-points", "program": "Our DFT code, after the semilocal runs in VASP 6.6.1, with our own scripts for the search, the relaxations and the size correction", "known_error": "As it's run here, against 31 measured levels of 4d and 5d metals on a site (21 in Si or Ge), this method was 0.17 eV off on average, or 13% of the gap (32% at worst), and mostly too high, where guessing mid-gap is 25% off. Any that it didn't find in the gap (6) count as at its edge. That passed our mark. It gave no value for 2 more. As it's run here, 20 levels of single donors were 0.15 eV from measured ones on average, or 50% of their mean depth, and mostly too deep. The tests of the method as it's run here weren't blind: the calculation, and our rules for which values count, were refined after results on those cases had been seen, though nothing was fitted to them. With an earlier build of VASP, no larger supercell and the atoms held, a blind test missed our pass mark on 17 donors, whose depths were 0.19 eV from measured ones on average (79% of the mean depth)."}, "values": {"host_band_gap_eV": 1.15, "stable_charges": [1, 0], "transition_levels": [{"charges": "+1/0", "rests_on": "a hydrogen-like model with r²SCAN's band mass", "above_valence_band_eV": 1.15, "below_conduction_band_eV": 0.0, "kind": "shallow donor"}]}}}, "agreement": "The functionals r²SCAN+rVV10, HSE06 and DD-RSH-CAM agree that this defect can turn positive (a donor level), and that it is stable at a charge of +1 and 0. A level counts here however deep it is, and needn't dope the crystal. The one level that can be compared is (+1/0): r²SCAN+rVV10, HSE06 and DD-RSH-CAM make it shallow by the same hydrogen-like model, and differ by 1% of the gap. These results aren't independent: the hybrids start from r²SCAN+rVV10's structures and spins, or from each other's, and try no other charge, and r²SCAN+rVV10 takes HSE06's band edges.", "formation_energy_from_the_elements_in_mid_gap": {"about": "The guest comes from its element at 0 K, and any atom that it replaces returns to its own, so no compound limits their chemical potentials. The Fermi level is in the middle of HSE06's gap, and each method has its own lowest charge there. The elements have r²SCAN's structures and magnetic orders in each method, but for weak moments and moves worth under 0.05 eV, and any change that r²SCAN found in a larger supercell is added in each. Unless it's noted otherwise, the r²SCAN and rev-vdW-DF2 values are VASP's, shifted by our DFT code's difference from it on single points in r²SCAN. The HSE06 value comes from the same code and supercells as its levels, with no dispersion forces. The rev-vdW-DF2 value comes from single points in VASP on r²SCAN's structures and spins, at each charge within 0.5 eV of the lowest in r²SCAN. HSE06's and rev-vdW-DF2's formation energies haven't been checked against measurements. HSE06's value rests on elemental Zr, and a hybrid is poorly suited to a metal with partly filled d bands.", "r²SCAN+rVV10": {"program": "VASP, shifted towards our DFT code", "charge": 1, "energy_eV": -0.38}, "HSE06": {"program": "our DFT code", "charge": 1, "energy_eV": -0.36, "by_charge_with_fermi_level_at_valence_band_top_eV": {"+1": -0.88}}, "rev-vdW-DF2": {"program": "VASP, shifted towards our DFT code", "charge": 1, "energy_eV": -0.32}, "agreement": {"on_the_sign": "they agree", "spread_eV": 0.06, "spread_as_percent_of_the_mean_size": 17}}, "explaining_quantities": {"about": "These are for the first supercell, and the charges that came out stable, except those whose energy is only an estimate. Each functional relaxes from the last one's structure, and stops once it's predicted to gain under 8 meV more (16 in r²SCAN, after its first step), so distances may be a few hundredths of an Å off its own minimum, or still the last one's. One k-point can split bonds that should be equal, by as much as 6% for a soft centre in a narrow gap, and so a splitting of that size doesn't show a real distortion. A guest's move off its site may be false too. Orbitals are Kohn–Sham ones at the supercell's one k-point, which misses the band edges, and count from that functional's own valence-band top with no correction for the cell's charge, so they aren't transition levels. The nearest atoms needn't all be bonded.", "host_band_edges_on_r²SCAN+rVV10's_structure_with_the_mean_potentials_aligned": {"r²SCAN+rVV10": {"valence_band_top_eV": 0.0, "conduction_band_bottom_eV": 0.74}, "HSE06": {"valence_band_top_eV": -0.17, "conduction_band_bottom_eV": 0.87}}, "host_static_permittivity_in_r²SCAN_principal_values": [13.6, 13.6, 13.6], "r²SCAN+rVV10": {"moments_and_shares": "within VASP's atomic spheres", "nearest_atoms_of_the_replaced_atom_Å": {"As": [2.62, 2.62, 2.62, 2.63]}, "by_charge": {"+1": {"nearest_atoms_Å": {"As": [2.62, 2.62, 2.62, 2.62]}, "guest_off_its_site_Å": 0.02, "largest_move_of_a_host_atom_Å": 0.05, "the_cell's_moment_μB": 0, "highest_filled_orbital": {"eV": -0.55, "percent_on_the_guest": 1}, "lowest_empty_orbital": {"eV": 1.28, "percent_on_the_guest": 75}}}}, "HSE06": {"moments_and_shares": "Hirshfeld's and Voronoi's, in our DFT code", "nearest_atoms_of_the_replaced_atom_Å": {"As": [2.62, 2.62, 2.62, 2.63]}, "by_charge": {"+1": {"nearest_atoms_Å": {"As": [2.6, 2.6, 2.6, 2.61]}, "guest_off_its_site_Å": 0.02, "largest_move_of_a_host_atom_Å": 0.04, "the_cell's_moment_μB": 0, "highest_filled_orbital": {"eV": -0.59, "percent_on_the_guest": 1}, "lowest_empty_orbital": {"eV": 1.71, "percent_on_the_guest": 54}}}}, "DD-RSH-CAM": {"moments_and_shares": "Hirshfeld's and Voronoi's, in our DFT code", "nearest_atoms_of_the_replaced_atom_Å": {"As": [2.62, 2.62, 2.62, 2.63]}, "by_charge": {"+1": {"nearest_atoms_Å": {"As": [2.6, 2.6, 2.6, 2.6]}, "guest_off_its_site_Å": 0.02, "largest_move_of_a_host_atom_Å": 0.05, "the_cell's_moment_μB": 0, "highest_filled_orbital": {"eV": -0.58, "percent_on_the_guest": 1}, "lowest_empty_orbital": {"eV": 1.76, "percent_on_the_guest": 53}}}}}, "structure": {"host": {"relaxed_in": "r²SCAN+rVV10", "relaxed_by": "our DFT code", "cell": {"a": 5.973}, "sites": [["In", "3c", 0, 0.5, 0.5], ["Al", "1a", 0, 0, 0], ["As", "4e", 0.2392, 0.2392, 0.2392]], "starting_structure": "an ordered model of a disordered alloy, made by putting other elements into a structure from the Materials Project or the Crystallography Open Database and relaxing it with the learned potential PET-OMat"}, "defect_in_r²SCAN+rVV10": {"supercell_vectors_Å": [[-5.973, -5.973, 5.973], [-5.973, 5.973, 5.973], [-5.973, 0.0, -11.945]], "the_16_nearest_atoms_from_the_guest_by_charge_Å": {"+1": [["As", -1.4, -1.58, 1.55], ["As", -1.4, 1.55, -1.58], ["As", 1.4, -1.57, -1.56], ["As", 1.41, 1.55, 1.57], ["In", -3.0, 2.98, 0.0], ["In", 3.01, 2.98, -0.02], ["In", -3.0, 0.0, 3.0], ["In", 3.0, -0.04, 3.0], ["In", -2.98, -3.02, -0.04], ["In", 2.99, -3.02, 0.02], ["Al", -0.01, 3.0, 3.01], ["In", 3.0, 0.0, -3.01], ["In", -3.0, -0.04, -3.02], ["Al", 0.02, -3.02, 3.0], ["Al", 0.02, 3.0, -3.03], ["Al", -0.02, -3.02, -3.02]]}}}, "notes": {"on all the methods": ["Charges from +1 to −1 were calculated, in a supercell of 48 atoms whose images lie 10.3 Å apart. There, at one mean-value k-point, away from Γ, VASP relaxed 19 defect structures with PBEsol, and then, with r²SCAN+rVV10, the best at each charge that the defect held. A relaxation stops, often at its first step in the second functional, once it is predicted to gain under 4 meV more in the first or 8 meV in the second (16 after its first step), and that gain is counted. One that runs out of steps may have up to 50 meV left. The size correction (after Kumagai and Oba) uses a static permittivity of 13.6. Of the structures in PBEsol, 8 began from random distortions, at charges of +1 and 0. Where PBEsol left other forms near the best there, the lowest few were relaxed in r²SCAN+rVV10 too. That stage found no clearly lower state that is counted.", "Only the nearest neighbours are listed, so longer bonds may be left out.", "Every value leaves out spin–orbit coupling, which in r²SCAN+rVV10 narrows the host's gap by 0.10 eV (14%).", "The host was relaxed with its symmetry kept. On a coarser k-mesh that both codes took, VASP's gap with the supercell's PAW files differs from our DFT code's in HSE06 by −0.013 eV (−1.3%), and in DD-RSH-CAM by −0.074 eV (−6.4%). The conduction-band bottom is set by our DFT code's gap, so depths below it from VASP's cells would change by as much against VASP's own.", "DD-RSH-CAM's share of exact exchange comes from the electronic permittivity in r²SCAN, and wasn't made self-consistent. Fitted to the screening in the random-phase approximation on r²SCAN's bands, its inverse range is 1.17 Å⁻¹.", "The search can still miss a lower structure. In 91 settled defects of a random sample, twelve further random starting structures at each charge that they held lowered the least energy at some Fermi level by over 0.1 eV in 11, in r²SCAN's first supercell. The median of those falls was 0.4 eV (17% of the gap), and the largest 1.9 eV. Counting unstable charges too, 27 of 424 states fell by over 0.1 eV. This record's values include no such further random structures.", "To scale any error here, 0.1 eV is 9.6% of this crystal's gap in HSE06. The tests and other runs of ours that the methods' notes cite mostly used earlier builds of the programs."], "on r²SCAN+rVV10": ["Aligned by the mean electrostatic potential, HSE06's valence-band top lies 0.17 eV below r²SCAN+rVV10's, and its conduction-band bottom 0.13 eV above r²SCAN+rVV10's, whose gap is 0.74 eV with the supercell's settings. Unless it is said below, a deep level stays put while those edges move, so its depth changes by that edge's shift.", "With r²SCAN+rVV10, VASP also relaxed the states that are stable or nearly so in a larger supercell, of 96 atoms whose images lie 14.6 Å apart, and corrected them likewise. That changed their energies by −0.08 eV at +1 and −0.07 eV at 0. In that cell they and the perfect crystal were last relaxed with four k-points in place of one, which by itself changed their energies by up to 0.05 eV. The results include those changes, while the structures are the first cell's. Any other charge takes the change of the nearest one that was repeated. Counting from the valence-band top, the first cell alone gave (+1/0) shallow, under 0.01 eV from the conduction-band bottom by a hydrogen-like model.", "The level (+1/0) is shallow: no deeper state of its electron was found by a search that began in PBEsol, and a hydrogen-like model with a calculated band mass of 0.076 free-electron masses binds it by under 0.01 eV.", "At a charge of +1, it has 4 As at 2.62 Å, where In had 4 As at 2.63 Å.", "These energies put the crystal 8 meV per atom above its competing phases of other formulas, which is within the functional's error, so it is taken as level with them, which narrows the chemical potentials' range or fixes them.", "Where Zr has a partly filled d or f shell, its levels are less sure, since r²SCAN misplaces such a shell.", "With the Fermi level at the valence-band top, the formation energy is 4.18 eV at a charge of −1. By these runs that charge is never stable, and in a larger cell the defect may not keep it.", "The chemical potentials rest on energies at 0 K in r²SCAN+rVV10, by our DFT code, of the elements, the host and any competing phases, each relaxed within its symmetry and searched for lower magnetic states in small cells. Those phases were picked from lists of known and predicted crystals by earlier calculations and learned potentials' estimates, so one may have been missed. Unmeasured cells that seem to be only the host with a little of the guest weren't counted.", "The formation energy depends only on the difference between the two chemical potentials, and other pairs may give the same."], "on HSE06": ["Our DFT code then relaxed the perfect cell and three of the defect's structures in HSE06, on the same lattice but without dispersion forces. The perfect cell's atoms hardly moved. The valence-band top and the gap of 1.04 eV are HSE06's by our DFT code for the crystal's own cell, whose atoms were relaxed likewise, but on a k-mesh and with its symmetry kept. That hardly changed the gap.", "At each structure's end our DFT code searched for a lower electronic state, with the net spin free. The atoms were held in that search, so it can miss a state that is lower only once they have moved. For the states that count it found none more than 0.03 eV lower.", "With r²SCAN+rVV10, VASP also relaxed the states that are stable or nearly so in a larger supercell, of 96 atoms whose images lie 14.6 Å apart, and corrected them likewise. That changed their energies by −0.08 eV at +1 and −0.07 eV at 0. In that cell they and the perfect crystal were last relaxed with four k-points in place of one, which by itself changed their energies by up to 0.05 eV. HSE06 wasn't run in that cell, and its energies at those charges are given the same changes. Any other charge takes the change of the nearest one that was repeated.", "As the Fermi level rises through the gap, the defect's charge goes from +1 to 0. (+1/0) is shallow: no deeper state of its electron was found, and a hydrogen-like model with a calculated band mass of 0.076 free-electron masses binds it by under 0.01 eV. No negative state was found to be stable in the gap.", "Counting from the valence-band top, the study from r²SCAN+rVV10's energies, in the same gap, has (+1/0) shallow, under 0.01 eV from the conduction-band bottom by a hydrogen-like model.", "At a charge of +1, it has 4 As at 2.60 Å, where In had 4 As at 2.63 Å.", "The defect's own relaxation in HSE06 gained 0.00 eV at +1, 0.00 eV at 0 and 0.00 eV at −1.", "Where Zr has a partly filled d or f shell, its levels are less sure, since its starting structures and spins come from semilocal functionals, and a hybrid too can misplace such a shell.", "A shallow level's depth isn't the hybrid's own, since the model takes the mass and permittivity that the study in r²SCAN used."], "on DD-RSH-CAM": ["Our DFT code then relaxed the perfect cell and three of the defect's structures in DD-RSH-CAM, on the same lattice but without dispersion forces. The perfect cell's atoms hardly moved. The valence-band top and the gap of 1.15 eV are DD-RSH-CAM's by our DFT code for the crystal's own cell, whose atoms were relaxed likewise, but on a k-mesh and with its symmetry kept. That hardly changed the gap. DD-RSH-CAM's share of exact exchange falls from 100% at short range to 9% at long range, which is the inverse of the crystal's electronic permittivity, and is half way between at 0.4 Å.", "At each structure's end our DFT code searched for a lower electronic state, with the net spin free. The atoms were held in that search, so it can miss a state that is lower only once they have moved. For the states that count it found none more than 0.03 eV lower.", "With r²SCAN+rVV10, VASP also relaxed the states that are stable or nearly so in a larger supercell, of 96 atoms whose images lie 14.6 Å apart, and corrected them likewise. That changed their energies by −0.08 eV at +1 and −0.07 eV at 0. In that cell they and the perfect crystal were last relaxed with four k-points in place of one, which by itself changed their energies by up to 0.05 eV. DD-RSH-CAM wasn't run in that cell, and its energies at those charges are given the same changes. Any other charge takes the change of the nearest one that was repeated.", "As the Fermi level rises through the gap, the defect's charge goes from +1 to 0. (+1/0) is shallow: no deeper state of its electron was found, and a hydrogen-like model with a calculated band mass of 0.076 free-electron masses binds it by under 0.01 eV. No negative state was found to be stable in the gap (though the crossing (+1/−1) lies only 0.43 eV inside the conduction band).", "Counting from the valence-band top, the study from r²SCAN+rVV10's energies, in HSE06's gap of 1.0 eV, has (+1/0) shallow, under 0.01 eV from the conduction-band bottom by a hydrogen-like model.", "At a charge of +1, it has 4 As at 2.60 Å, where In had 4 As at 2.63 Å.", "The defect's own relaxation in DD-RSH-CAM gained 0.01 eV at +1, 0.00 eV at 0 and 0.00 eV at −1.", "Where Zr has a partly filled d or f shell, its levels are less sure, since its starting structures and spins come from semilocal functionals, and a hybrid too can misplace such a shell.", "A shallow level's depth isn't the hybrid's own, since the model takes the mass and permittivity that the study in r²SCAN used."]}, "run_times": ["HSE06 single point, with a search for lower states, in our DFT code (48 atoms): 138 s on 8 vCPUs (AMD EPYC).", "HSE06 relaxation, with a search for lower states, in our DFT code, 4 runs (48 atoms): 60 to 1,048 s each on 8 vCPUs (AMD EPYC, Intel Xeon).", "HSE06 band edges of the host in our DFT code (8 atoms): 7 s on 16 vCPUs (AMD EPYC).", "HSE06 relaxation of the host's own cell in our DFT code (8 atoms): 22 s on 8 vCPUs (Intel Xeon).", "HSE06 band edges of the host in our DFT code (8 atoms): 18 s on 8 vCPUs (AMD EPYC).", "DD-RSH-CAM single point, with a search for lower states, in our DFT code (48 atoms): 179 s on 8 vCPUs (AMD EPYC).", "DD-RSH-CAM relaxation, with a search for lower states, in our DFT code, 4 runs (48 atoms): 82 to 1,405 s each on 8 vCPUs (AMD EPYC, Intel Xeon).", "DD-RSH-CAM band edges of the host in our DFT code (8 atoms): 8 s on 16 vCPUs (AMD EPYC).", "DD-RSH-CAM relaxation of the host's own cell in our DFT code (8 atoms): 57 s on 8 vCPUs (Intel Xeon).", "DD-RSH-CAM band edges of the host in our DFT code (8 atoms): 63 s on 8 vCPUs (Intel Xeon).", "HSE06 single point of a reference in our DFT code, 2 runs (1 to 2 atoms): 15 to 18 s each on 8 vCPUs (AMD EPYC).", "r²SCAN+rVV10 single point, with a search for lower states, in our DFT code, 2 runs (48 atoms): 31 to 82 s each on 8 vCPUs (AMD EPYC, Intel Xeon).", "r²SCAN+rVV10 single point of a reference in our DFT code, 2 runs (1 to 2 atoms): 3 to 17 s each on 8 vCPUs (AMD EPYC, Intel Xeon)."]}